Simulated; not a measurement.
{"formula": "WMnNi14", "space_group": "P4/mmm", "property": "magnetic ground state among collinear orders", "method": {"name": "r²SCAN", "program": "dft", "known_error": "On metals of V to Ni other than oxides and halides in our tests, it told rightly whether a magnet has a net moment or is an antiferromagnet in 82 of 96, made strong magnets' net moments 14% too large on average, and gave moments to 13 of 22 that have no magnetic order. Its competing phases and elements may have used any of our builds. Put on one zero, their energies agreed within 0.13 meV per atom in nine of ten, but about one magnetic run in fifty ended in another state."}, "notes": ["The moments are spins alone, and a site's is that within a sphere whose radius is about 0.4 of its atom's shortest bond.", "A label such as Ni1 counts that element's sites, in the structure's order.", "The values with spin–orbit coupling rest on a further run, with no atom moved and the spins started along c. All the others leave it out.", "Moments that are too large can reverse the polarisation's sign, as they do in iron.", "In our tests r²SCAN made most magnetic metals' net moments too large, a few by over half. A weak moment can be several times too large, and even a large one may not be real."], "caution": "Some of these results are doubtful; see the notes after them.", "values": {"magnetic_order": "ferromagnetic", "kind_of_order_is_decided_in_this_method": true, "net_moment_μB_per_formula_unit": 11.22, "magnetisation_T": 0.74, "site_moments_μB": {"W": -0.07, "Mn": 3.69, "Ni1": 0.96, "Ni2": 0.76, "Ni3": 0.75, "Ni4": 0.33, "Ni5": 0.55}, "spin_polarisation_at_fermi_level_percent": -63, "with_spin_orbit": {"sizes_of_spin_moments_μB": {"Mn": 3.67, "Ni": {"from": 0.33, "to": 0.95}}, "net_spin_moment_μB_per_formula_unit": 11.09}, "without_it_on_the_same_k_points": {"sizes_of_spin_moments_μB": {"Mn": 3.68, "Ni": {"from": 0.33, "to": 0.96}}, "net_spin_moment_μB_per_formula_unit": 11.14}, "list_of_orders": [{"order": "parallel spins", "energy_meV_per_magnetic_atom": 0}, {"order": "spins opposed in 1/4 of the Mn–Mn pairs at 5.00 Å and none at 7.05 Å", "energy_meV_per_magnetic_atom": 11.0}, {"order": "parallel spins on Mn with Ni1, Ni2, Ni3 and Ni5 opposed", "energy_meV_per_magnetic_atom": 21}, {"order": "spins opposed in half of the Mn–Mn pairs at 5.00 Å and none at 7.05 Å", "energy_meV_per_magnetic_atom": 28}, {"order": "spins opposed in all of the Mn–Mn pairs at 5.00 Å and none at 7.05 Å", "energy_meV_per_magnetic_atom": 43}]}, "structure": {"cell": {"a": 4.996, "c": 7.046}, "sites": [["W", "1a", 0, 0, 0], ["Mn", "1c", 0.5, 0.5, 0], ["Ni", "1b", 0, 0, 0.5], ["Ni", "1d", 0.5, 0.5, 0.5], ["Ni", "2e", 0, 0.5, 0.5], ["Ni", "2f", 0, 0.5, 0], ["Ni", "8r", 0.2494, 0.2494, 0.2557]], "relaxed_in": "r²SCAN", "starting_structure": "a calculated one from the Alexandria database"}, "ground_state": {"method": "r²SCAN", "program": "dft", "energy_above_hull_meV_per_atom": 41}, "notes_on_the_results": {"notes": ["By their coarse meshes of k-points, the list's energies can be several meV off.", "The polarisation is averaged over about 0.1 eV, and is negative since it favours the minority spin.", "This is the lowest state found from eight collinear starts. The list's distances and energies, per magnetic atom, are from rougher runs with fewer k-points, on the structure relaxed from parallel spins. With the two compared states relaxed and with the full k-points, the best other state of short period (spins opposed in half of the pairs at 5.00 Å and none at 7.05 Å) lies 28 meV per magnetic atom higher. An order that turns over less often, as with two layers up and two down, or unevenly, as with one spin in four, lies closer to parallel spins, at +10.7 meV per magnetic atom with the full k-points, but isn't counted as the best other state. The list leaves out further states, from +34 up. The atoms that count as magnetic here are all of the Mn and 6/7 of the Ni."]}}